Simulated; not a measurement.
{"molecule": "MoO2Cl2(SMe2)", "what": "The cross section and rate for the ionisation of dichloro(dimethyl sulfide)dioxomolybdenum by electrons, with its polarisability, in the gas", "formula": "C2H6Cl2MoO2S", "ligands": {"SMe2": "dimethyl sulfide"}, "about": "Each species is calculated as one molecule in vacuum, in its lowest form found. Molecules are chosen to fill series, and some have never been made.", "series": ["The ions of MoO2Cl2L (L neutral), in the gas"], "method": {"structure": "The lowest form found of the neutral, a singlet, from starts that the learned potential OrbMol-v2 proposed. It was relaxed in ωB97X-D3(BJ), in PySCF.", "cross_section": "The binary-encounter-Bethe (BEB) model of Kim and Rudd (Phys. Rev. A 50, 3954), a formula with no fitted constant, on the binding and kinetic energies of Hartree–Fock orbitals from PySCF 2.15.1. Those are in def2-TZVP. The level with the largest share (95%) of the orbital that ωB97X-D3(BJ)'s ion lacks is moved to ωB97M-V's vertical ionisation energy, as is any that lies above that, and the others keep Hartree–Fock's energies, which are often too deep. The rates depend strongly on those levels, so they're rougher than the peak. It's the total over all the ions that a collision gives, but leaves out excitation followed by autoionisation. Orbitals of like energies are listed together. Atoms beyond Ne have that basis uncontracted, and SBKJC core potentials, after Huo and Kim (Chem. Phys. Lett. 319, 576). Ionisation from those cores is left out.", "on_G₀W₀'s_levels": "The same sum, on ωB97X-D3(BJ)'s orbitals in that basis, with their binding energies from PySCF's G₀W₀ (density-fitted, by analytic continuation), and with no level moved. Each estimates a band of the photoelectron spectrum, without spin–orbit coupling, though beyond about 20 eV a real band often breaks up into satellites. Levels that DFT puts deeper than 40 eV only keep DFT's energies, and are marked so. A level's make-up is Löwdin's, in the free atoms' orbitals.", "dipole_and_polarisability": "ωB97M-V without its VV10 term, in PySCF, with all electrons in x2c-TZVPPall and diffuse functions. The polarisability is the electronic part alone, from the dipole in small static fields."}, "checks_against_measurements": ["On 1 measured peak cross section of a transition metal's compound, BEB on Hartree–Fock's levels is off by 0.30 Å² (2.0%), but that is too few to judge. BEB on G₀W₀'s levels is off by 9.7%.", "The rates, and the cross sections away from the peak, aren't checked.", "On 23 measured first photoelectron bands of transition metals' compounds (mostly closed shells), G₀W₀ is off by a mean of 0.25 eV (2.6%) and at most 0.7 eV, which passes the limit of 5% that was set beforehand. Their deeper levels aren't checked.", "On 16 measured polarisabilities (of hydrides, halides, three metallocenes and OsO4), ωB97M-V is off by a mean of 0.31 Å³ (3.6%), which passes the limit of 6% that was set beforehand, as do its trends. It had no case like this one, so this counts as unchecked."], "vertical_ionisation_energy_eV": {"ωB97M-V": 10.12, "PBE0-D3(BJ)": 9.86, "r²SCAN-D4": 9.67, "B2GP-PLYP-D3(BJ)": 10.07}, "Hartree–Fock_orbitals_[binding_eV,kinetic_eV,electrons]": [[11.1, 28.3, 2, "moved to the ionisation energy"], [11.8, 26.5, 2], [12.2, 28.3, 2], [12.5, 28.0, 2], [12.8, 27.3, 2], [13.4, 39.2, 2], [13.8, 57.2, 2], [14.0, 34.1, 2], [14.7, 30.3, 4], [15.3, 41.5, 2], [15.9, 47.4, 4], [16.4, 30.4, 2], [17.0, 35.5, 2], [17.1, 54.9, 2], [17.4, 45.4, 2], [17.7, 26.5, 2], [18.1, 28.4, 2], [23.4, 25.9, 2], [27.0, 34.1, 2], [29.1, 15.8, 4], [30.7, 21.4, 2], [34.5, 82.5, 4], [55.6, 50.7, 4], [56.4, 49.7, 2], [87.2, 33.2, 2], [307.2, 435.9, 4], [561.0, 794.6, 4]], "BEB_cross_section_Å²": {"12 eV": 0.281, "15 eV": 1.84, "20 eV": 6.18, "30 eV": 12.9, "50 eV": 18.8, "70 eV": 20.4, "100 eV": 20.1, "200 eV": 16.3, "500 eV": 9.72, "1000 eV": 5.93}, "its_peak": {"eV": 80, "Å²": 20.5}, "BEB_rate_coefficient_for_Maxwellian_electrons_m³_per_s": {"kT = 2 eV": {"value": 2.8e-16, "with_the_methods'_highest_and_lowest_ionisation_energies": [2.8e-16, 3.2e-16]}, "kT = 3 eV": {"value": 2.8e-15, "with_the_methods'_highest_and_lowest_ionisation_energies": [2.8e-15, 3e-15]}, "kT = 5 eV": {"value": 2.1e-14, "with_the_methods'_highest_and_lowest_ionisation_energies": [2.1e-14, 2.2e-14]}, "kT = 10 eV": {"value": 1.3e-13, "with_the_methods'_highest_and_lowest_ionisation_energies": [1.3e-13, 1.3e-13]}}, "on_G₀W₀'s_levels": {"G₀W₀_levels_[binding_eV,kinetic_eV,electrons,make-up]": [[10.3, 29.3, 2, "51% S 3p, 29% Cl 3p"], [10.8, 27.2, 2, "92% Cl 3p"], [11.2, 29.8, 2, "87% Cl 3p"], [11.5, 29.6, 2, "69% Cl 3p"], [11.6, 37.5, 2, "37% Cl 3p, 31% O 2p"], [11.9, 49.0, 4, "57% O 2p, 37% Cl 3p"], [12.7, 30.9, 2, "55% Cl 3p"], [13.3, 31.6, 2, "41% Cl 3p"], [13.7, 35.3, 2, "39% C 2p"], [13.9, 41.2, 2, "27% O 2p, 23% Mo 4d"], [14.1, 45.7, 4, "35% O 2p, 29% Mo 4d"], [14.7, 58.0, 2, "52% O 2p, 26% Mo 4d"], [15.0, 37.2, 2, "41% C 2p, 25% H 1s"], [15.2, 43.2, 2, "36% O 2p, 23% Mo 4d"], [15.8, 30.9, 2, "41% C 2p"], [16.5, 25.4, 4, "48% C 2p, 23% H 1s"], [20.9, 27.1, 2, "28% S 3s, 25% H 1s"], [23.9, 35.0, 2, "52% C 2s, 34% H 1s"], [24.4, 16.0, 4, "90% Cl 3s"], [26.4, 21.7, 2, "39% S 3s, 29% C 2s"], [28.4, 83.8, 4, "81% O 2s"], [49.1, 50.1, 6, "95% Mo 4p", "DFT's"], [76.1, 33.2, 2, "96% Mo 4s", "DFT's"], [281.2, 435.5, 4, "99% C 1s", "DFT's"], [524.2, 793.8, 4, "100% O 1s", "DFT's"]], "BEB_cross_section_Å²": {"12 eV": 0.538, "15 eV": 3.07, "20 eV": 8.54, "30 eV": 16.2, "50 eV": 22.6, "70 eV": 24.0, "100 eV": 23.5, "200 eV": 18.7, "500 eV": 11.0, "1000 eV": 6.7}, "its_peak": {"eV": 75, "Å²": 24.1}, "BEB_rate_coefficient_for_Maxwellian_electrons_m³_per_s": {"kT = 2 eV": 4.4e-16, "kT = 3 eV": 4.2e-15, "kT = 5 eV": 3e-14, "kT = 10 eV": 1.6e-13}, "agreement": "Its first level, at 10.34 eV, is 2% above ωB97M-V's vertical ionisation energy. Its peak is 17% above that on Hartree–Fock's levels, and its rate at kT = 3 eV is 49% above theirs."}, "in_ωB97M-V": {"dipole_moment_D": 5.8, "mean_polarisability_Å³": 18.4}, "atoms_in_ωB97X-D3(BJ)_Å": "Mo 0.000 0.000 0.000; O 0.886 -1.406 -0.156; O -0.458 0.524 -1.518; Cl -1.958 -0.699 0.935; Cl 0.296 1.522 1.745; C 2.649 0.346 -2.136; S 2.274 1.108 -0.558; C 1.806 2.753 -1.090; H 1.789 0.445 -2.813; H 2.840 -0.717 -1.938; H 3.545 0.813 -2.567; H 0.990 2.691 -1.823; H 1.468 3.297 -0.199; H 2.682 3.256 -1.522", "run_times": ["ωB97X-D3(BJ) relaxations of a neutral species, with its vibrations, and its single points in four functionals and with spin–orbit coupling, and its ions at that structure, its Hartree–Fock orbitals and its dipole in small fields, in PySCF (14 atoms): 1,706 s on 8 vCPUs (Intel Xeon).", "ωB97X-D3(BJ) single points of a neutral and its cation, with the neutral's Hartree–Fock orbitals and G0W0 levels, in PySCF (14 atoms): 187 s on 8 vCPUs (Intel Xeon)."]}